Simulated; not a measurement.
{"formula": "LaAu2Zn3", "space_group": "P6/mmm", "property": "relaxed structure and formation energy", "method": {"name": "r²SCAN", "program": "our DFT code", "known_error": "On alloys and other crystals with few anions or none in our tests, it missed measured formation enthalpies by 0.05 eV per atom and volumes by 1.5% on average. Its competing phases and elements may have used any of our builds. Put on one zero, their energies agreed within 0.13 meV per atom in nine of ten, but about one magnetic run in fifty ended in another state."}, "notes": ["A learned potential took the relaxation's first steps, and DFT finished it. No distortion of lower symmetry was looked for, except any that an order of spins or orbitals brings, so the crystal may be unstable against one.", "The values with spin–orbit coupling rest on a further run, with no atom moved. All the others leave it out. In our tests on six compounds, our DFT code and VASP differed by 0.01 eV per atom on average in the coupling's effect on the formation energy.", "The hull is built from a list of measured and predicted phases of these elements, in the same method. Most of those were relaxed by a learned potential and then loosely by DFT, which in a few left the potential's cell as it was.", "In our tests the cohesive energies of 22 transition metals missed by 0.4 eV per atom on average, and a compound carries its elements' errors in proportion.", "The states at the Fermi level are averaged over about 0.1 eV.", "The formation energy is relative to double hcp La, fcc Au and hcp Zn.", "Our list of phases has no other structure of this formula, so none was compared."], "structure": {"cell": {"a": 5.478, "c": 4.424}, "sites": [["La", "1a", 0, 0, 0], ["Au", "2c", "1/3", "2/3", 0], ["Zn", "3g", 0.5, 0, 0.5]], "relaxed_in": "r²SCAN", "before_relaxation": {"source": "a calculated one from the Open Quantum Materials Database", "space_group": "P6/mmm", "cell": {"a": 5.505, "c": 4.473}, "sites": [["La", "1a", 0, 0, 0], ["Au", "2c", "1/3", "2/3", 0], ["Zn", "3g", 0.5, 0, 0.5]]}}, "values": {"formation_energy_eV_per_atom": -0.541, "energy_above_hull_meV_per_atom": 5, "cohesive_energy_eV_per_atom": 3.07, "band_gap_eV": 0.0, "states_at_fermi_level_per_eV_per_atom": 0.52, "unenhanced_sommerfeld_coefficient_mJ_per_K2_per_mol_of_atoms": 1.23, "density_g_per_cm3": 10.53, "volume_Å3_per_atom": 19.16, "magnetic_order": "none", "formation_energy_with_spin_orbit_eV_per_atom": -0.553, "band_gap_with_spin_orbit_eV": 0.0, "states_at_fermi_level_with_spin_orbit_per_eV_per_atom": 0.55, "dimensions_of_bonding": 3, "is_polar": false, "nearest_neighbours_Å": {"Au–Zn": 2.72, "La–Au": 3.16}, "neighbours": {"La": "6 Au at 3.16 Å and 12 Zn at 3.52 Å", "Au": "6 Zn at 2.72 Å, 3 La at 3.16 Å and 3 Au at 3.16 Å", "Zn": "4 Au at 2.72 Å, 4 Zn at 2.74 Å and 4 La at 3.52 Å [icosahedron]"}, "lowest_mixture_of_other_formulas": [{"formula": "LaAu2Zn2", "space_group": "I4/mmm", "share_of_atoms": 0.714, "formation_energy_eV_per_atom": -0.622, "structure_is_from": "OQMD"}, {"formula": "LaAu2Zn9", "space_group": "I4_1/amd", "share_of_atoms": 0.286, "formation_energy_eV_per_atom": -0.356, "structure_is_from": "Alexandria"}], "energy_above_that_mixture_meV_per_atom": 5}, "notes_on_the_results": {"notes": ["The relaxed crystal is itself among the listed phases, one from OQMD.", "No lower state came from starting with parallel or opposed spins."]}, "run_times": {"relaxation_and_ground_state": ["The learned potential PET-MAD, first guess at the structure, which DFT may not use (6 atoms): 16 s on 4 vCPUs (AMD EPYC).", "Our DFT code, r²SCAN single point, 8 runs: from 6 s (6 atoms, 392 k-points, light settings) to 14 s (12 atoms, 196 k-points, spin-polarised, light settings) on 4 vCPUs (AMD EPYC), summing to 74 s.", "Our DFT code, r²SCAN single point, 2 runs (12 atoms, 192 k-points, spin-polarised, light settings): 11 to 13 s each on 16 vCPUs (AMD EPYC).", "Our DFT code, r²SCAN relaxation (6 atoms, 441 k-points, 5 steps): 11 s on 4 vCPUs (AMD EPYC).", "Our DFT code, r²SCAN relaxation (6 atoms, 891 k-points, 4 steps): 6 s on 16 vCPUs (AMD EPYC).", "Our DFT code, r²SCAN single point with band energies (6 atoms, 441 k-points, bands at 166 k-points): 12 s on 4 vCPUs (AMD EPYC).", "Our DFT code, r²SCAN single point with density of states (6 atoms, 189 k-points, 1,512-point k-mesh for the density of states): 9 s on 4 vCPUs (AMD EPYC).", "Our DFT code, r²SCAN+SOC single point with density of states (6 atoms, 189 k-points, 1,512-point k-mesh for the density of states): 14 s on 16 vCPUs (AMD EPYC).", "Together these used 20 vCPU-minutes."]}}